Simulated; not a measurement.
{"formula": "Ti3Se2", "space_group": "I4/mmm", "property": "optical response and colour of a metal", "method": {"name": "r²SCAN+rVV10", "program": "dft", "known_error": "In our tests on 21 metals, its reflectance near 633 nm missed the measured one by 4 percentage points in the median, but by 19 to 28 in copper, TiN and AuAl₂, and in an earlier test by 38 in VN."}, "notes": ["The spectrum is that of independent particles, without local fields or spin–orbit coupling. The free electrons' damping isn't calculated, but taken as 0.1 eV. The transitions between bands are smeared by 0.1 eV, and their lifetimes, which would smooth peaks and dips, are left out.", "A reflectance is a flat surface's at normal incidence, and the colour is that of its mirror reflection in daylight. They and ε are means over polarisations. The film is free-standing and has that mean ε, and the sunlight is AM1.5G. The sphere is far smaller than the wavelength, and a value for a range is a mean over photon energy. The dip is the lowest clear local minimum from 390 to 750 nm, and its place is only rough.", "Local fields would change ε most for light polarised perpendicular to its layers.", "The lowest plasmon is taken as the first energy at which ε₁ rises through zero with an ε₂ under 2, or under 5 if that zero is sharp. The strongest peak of energy loss can lie far higher. Over 8 eV ε₁ often grazes zero, so the plasmon can be many eV wide, and another zero could have counted. Its energy hasn't been tested against measurement."], "structure": {"cell": {"a": 3.358, "c": 16.481}, "sites": [["Ti", "2a", 0, 0, 0], ["Ti", "4e", 0, 0, 0.4014], ["Se", "4e", 0, 0, 0.1605]], "relaxed_in": "r²SCAN+rVV10", "starting_structure": "a guess, made by putting other elements into a known structure and scaling its cell"}, "values": {"unscreened_plasma_energy_of_free_electrons_eV": 2.95, "least_unscreened_plasma_energy_over_polarisations_eV": 0.73, "polarisation_of_plasmon_and_onset": "across c", "lowest_plasmon_eV": 8.2, "interband_onset_eV": null, "reflectance_percent": {"450 nm": 38, "550 nm": 38, "633 nm": 43, "650 nm": 42}, "permittivity_at_633_nm": {"ε1": 7.7, "ε2": 13}, "dip_in_reflectance": {"wavelength_nm": 470, "reflectance_percent": 36}, "interband_ε2": {"0.5 eV": 12, "0.75 eV": 17, "1 eV": 17, "1.25 eV": 18, "1.5 eV": 11, "2 eV": 13, "3 eV": 14, "5 eV": 6.7}, "colour_CIELAB": {"L*": 69, "a*": 3, "b*": 1, "C*": 3}, "sunlight_absorbed_by_an_opaque_piece_percent": 57, "daylight_through_a_10_nm_film_percent": 36, "width_of_hyperbolic_range_eV": 0.19, "absorption_of_a_small_sphere_in_water_um2_per_um3": {"400 to 700 nm": 12, "700 to 1350 nm": 6.4}, "mean_interband_ε2_from_800_to_2500_nm": 15}, "ground_state": {"method": "r²SCAN+rVV10", "program": "dft", "energy_above_hull_meV_per_atom": 43, "magnetic_order": "none"}, "notes_on_the_results": {"notes": ["The free electrons' plasma energy is 2.95 eV (3.6 across c and 0.7 along c). The plasmon is given for light polarised across c, where the crystal conducts best. That polarisation's ε₁ first rises through zero at 0.64 eV, but with an ε₂ of 14 that is too damped to count as a plasmon. The lowest zero that is sharp, or has little loss, is the plasmon at 8.20 eV.", "Up to 8 eV, the mean ε₂ of the transitions between bands has local peaks of 21 at 0.9 eV, 13 at 2.0 eV, 15 at 3.2 eV and 6.9 at 6.7 eV. For light polarised across c, the ε₂ of the transitions between bands is already over 1 at 0.3 eV, the lowest energy that is looked at, so no onset is given. A clear window, in which it stays under 1 just above the plasmon, is looked for only where the plasmon lies under 5 eV.", "At 633 nm, depending on the polarisation, it reflects 45% across c and 39% along c, a contrast of 6 points.", "Between 0.5 and 5 eV, a small sphere of it in water absorbs with its most prominent peak at 1.56 eV, where its cross-section for each volume is 9.1 μm² per μm³ and ε is 2.3 + 12i for the polarisation that absorbs most. By 5 eV that cross-section has risen further, to 69. The sphere's plasmon needs ε₁ near −3.5 and a small ε₂.", "From 0.3 eV, the lowest energy that is looked at, to 0.49 eV the crystal is hyperbolic: ε₁ is negative for one polarisation and positive for another, and in both larger in size than ε₂. The loss matters least at 0.36 eV, where ε is −71 + 37i across c and 29 + 13i along c. Its upper end is set by the positive ε₁, and just beyond it ε is 22 + 23i along c."]}, "run_times": {"this_property": ["r²SCAN+rVV10 single point with independent-particle optics (5 atoms, 675 k-points, 43 empty bands): 2.5 min on 4 vCPUs (AMD EPYC)."]}}